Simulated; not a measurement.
{"formula": "SiS2", "space_group": "Ibam", "property": "point defect", "of": {"defect": "P on Si's site"}, "method": {"name": "r²SCAN+rVV10 supercell at one k-point, searched from several starting structures in PBEsol, corrected for its size, and set against HSE06's band edges", "program": "VASP 6.6.1, with our DFT code for the band edges and the permittivity, and pydefect 0.10.1 for the correction", "known_error": "Twenty donors' levels were 0.15 eV from measured ones on average, but the seven deeper than 0.1 eV were 0.4 off and the worst 1.4; formation energies were 0.5 eV off for Schottky and Frenkel pairs, nearly all in halides, and a like calculation of neutral oxygen vacancies was 0.8 eV off."}, "notes": ["Charges from +1 to −1 were calculated, in a supercell of 48 atoms whose images lie 11.0 Å apart. There, at one mean-value k-point, away from Γ, VASP relaxed seven defect structures with PBEsol, and then, with r²SCAN+rVV10, the best at each charge that the defect held. A relaxation stops, often at its first step in the second functional, once it is predicted to gain under 4 meV more in the first or 8 meV in the second, and that gain is counted. One that runs out of steps may have up to 50 meV left. The size correction (after Kumagai and Oba) uses a static permittivity of 3.7 to 7.7 by axis.", "The remaining notes are on the crystal's structure and ground state.", "The crystal lies 7 meV per atom above another structure of this formula, one from the Materials Project in space group P2_1/c, whose strongest bonds, judged by their lengths, form layers.", "A real form can lie above another if it is made at high pressure or temperature. DFT can also misrank two forms, as r²SCAN puts rutile above anatase, and hcp Co above bcc.", "The gap in r²SCAN+rVV10 is typically 20 to 30% too narrow, by our tests."], "caution": "Some of these results are doubtful; see the notes after them.", "values": {"host_band_gap_eV": 3.84, "stable_charges": [1, 0, -1], "transition_levels": [{"charges": "+1/0", "above_valence_band_eV": 2.04, "below_conduction_band_eV": 1.8}, {"charges": "0/-1", "above_valence_band_eV": 2.37, "below_conduction_band_eV": 1.47}], "formation_energy_with_fermi_level_at_valence_band_top_eV": {"+1": -0.78, "0": 1.26, "-1": 3.63}, "formation_energy_with_fermi_level_in_mid_gap_eV": 1.14, "growth_for_these_energies": {"favours_the_defect": "most", "chemical_potentials_from_elements_at_0_K_eV": {"P": -0.33, "Si": -1.92}, "in_equilibrium_with": ["solid P₄S₇ from the Materials Project", "solid P₄S₉ from the Materials Project"]}, "unpaired_electrons": {"+1": 0, "0": 1, "-1": 0}, "capture_of_a_carrier": {"charge_before": 0, "captures": "hole", "zero_phonon_line_eV": 2.04, "relaxation_energy_eV": 0.83, "mean_phonon_energy_meV": 37, "huang_rhys_factor": 22.1, "classical_barrier_to_nonradiative_capture_eV": 0.45, "emission_peak_if_radiative_eV": 1.22, "emission_width_at_300_K_eV": 0.53}}, "structure": {"cell": {"a": 5.537, "b": 9.543, "c": 5.524}, "sites": [["Si", "4a", 0, 0, 0.25], ["S", "8j", 0.211, 0.1184, 0]], "relaxed_in": "r²SCAN+rVV10", "starting_structure": "a measured one from the Crystallography Open Database"}, "ground_state": {"method": "r²SCAN+rVV10", "program": "our DFT code", "energy_above_hull_meV_per_atom": 7, "magnetic_order": "none"}, "notes_on_the_results": {"notes": ["Aligned by the mean electrostatic potential, HSE06's valence-band top lies 0.45 eV below r²SCAN+rVV10's, and its conduction-band bottom 0.29 eV above r²SCAN+rVV10's, whose gap is 3.10 eV with the supercell's settings. Unless it is said below, a deep level stays put while those edges move, so its depth changes by that edge's shift.", "At a charge of +1, it has 4 S at 2.06 Å, where Si had 4 S at 2.13 Å. At a charge of 0, with one unpaired electron and 88% of the atoms' spin on three S and one P, it has 4 S at 2.11 to 2.30 Å, where Si had 4 S at 2.13 Å. At a charge of −1, it has 3 S at 2.11 to 2.22 Å, where Si had 4 S at 2.13 Å, and lies 0.8 Å off the site, and 2 S atoms have moved 0.8 to 0.9 Å off their sites.", "At a charge of 0 the defect can capture a hole from the valence-band top, which frees 2.04 eV. The atoms then move, by 2.7 amu^½ Å in mass-weighted distance, and give 0.83 eV to phonons, so the emission peaks at 1.22 eV. Of that relaxation, 0.08 eV is the correction for the cell's size, mostly for the ions' polarisation beyond it. The motion and its forces are only those within the cell. By the forces that set off that motion, the phonons' mean energy is 37 meV, and so the Huang–Rhys factor is 22. That makes the band 0.41 eV wide at half its height in the cold, and 0.53 eV at 300 K. The two states' parabolas cross 0.45 eV up, which is the classical barrier to capture without light. Any error in HSE06's gap passes into these energies. Stiff modes rule the phonons' mean energy, so the Huang–Rhys factor is a lower bound. In our tests in GaN, this method's emission peaks were 0.15 to 0.9 eV too low.", "At a charge of −1 at least one starting structure didn't settle, or rearranged the whole cell, and is left out.", "With the Fermi level less than 0.78 eV above the valence-band top, or less than 0.21 eV below the conduction-band bottom, its energy is below zero, so it would form until it had pushed the Fermi level back.", "Only the nearest neighbours are listed, so longer bonds may be left out. HSE06 often makes so wide a gap too narrow, by a few tenths of an eV or, in the widest, by over 2 eV, so levels may lie further from one edge or both than is given, and one just inside the true gap may be missed. The edges' error also passes into the formation energies of charged states, and of those with a shallow or localised carrier."]}, "run_times": {"this_property": ["Our DFT code, r²SCAN single point, 2 runs (6 atoms): 6 s (72 k-points) and 8 s (245 k-points) on 4 vCPUs (AMD EPYC).", "Our DFT code, r²SCAN single point with band energies, 3 runs (6 atoms): from 6 s (72 k-points, bands at 18 k-points) to 11 s (72 k-points, bands at 97 k-points) on 4 vCPUs (AMD EPYC), summing to 24 s.", "Our DFT code, HSE06 single point with band energies (6 atoms, 32 k-points, bands at 2 k-points): 6 s on 16 vCPUs (AMD EPYC).", "Our DFT code, r²SCAN DFPT Γ-point phonons, permittivity and Born charges with their ground state (6 atoms, 72 k-points, further k-points of its own for the field's response): 10 s on 16 vCPUs (AMD EPYC).", "pydefect, finite-size charge corrections, 8 runs: 2 to 3 s each on 4 vCPUs (AMD EPYC), summing to 20 s.", "Its runs, timed or not, include those on the perfect crystal, and any on an element, but not those behind its hull of competing phases."]}}